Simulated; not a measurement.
{"formula": "Ag5BiS6", "space_group": "C2/m", "property": "plasma frequency and Fermi velocity", "method": {"name": "r²SCAN", "program": "The DFT code and BoltzTraP2 26.3.1", "known_error": "In our tests on 28 metals, its plasma frequencies missed the measured ones by 13% in the median and were mostly too high, most of all in the magnets Fe and FeSn, at 1.7 and 2.6 times the measured."}, "notes": ["BoltzTraP2 interpolated the bands from 1902 irreducible k-points. The sums over the Fermi surface are at 300 K, without spin–orbit coupling. The plasma frequency is Drude's, unscreened. All electrons are taken to have one mean free path λ, which isn't calculated. Correlations that make electrons heavier are left out."], "values": {"plasma_frequency_eV": 3.09, "rms_fermi_velocity_1e5_m_per_s": 4.2, "resistivity_times_mean_free_path_1e-16_ohm_m2": 23.1, "lowest_plasma_frequency_eV": 1.45, "highest_plasma_frequency_eV": 3.72, "resistivity_times_mean_free_path_along_best_axis_1e-16_ohm_m2": 16.7, "resistivity_times_mean_free_path_along_worst_axis_1e-16_ohm_m2": 78.4}, "structure": {"cell": {"a": 6.978, "b": 11.11, "c": 6.906, "beta": 114.39}, "sites": [["Ag", "2a", 0, 0, 0], ["Ag", "4g", 0, 0.3326, 0], ["Ag", "4h", 0, 0.1606, 0.5], ["Bi", "2d", 0, 0.5, 0.5], ["S", "4i", 0.2932, 0, 0.7674], ["S", "8j", 0.1875, 0.1652, 0.2565]], "relaxed_in": "r²SCAN", "starting_structure": "a calculated one from the Alexandria database"}, "ground_state": {"method": "r²SCAN", "program": "dft", "energy_above_hull_meV_per_atom": 70, "magnetic_order": "none"}, "notes_on_the_results": {"notes": ["The plasma frequency is 3.72 eV along b, 3.57 at 12° from [101] and 1.45 at 11° from [10−1], with a root mean square of 3.09. On their own k-mesh, these sums have 0.42 states per eV and atom at the Fermi level.", "The resistivity times λ is 16.7 × 10⁻¹⁶ Ω m² along b, 17.4 at 12° from [101] and 78.4 at 11° from [10−1], with a harmonic mean of 23.1."]}, "run_times": {"this_property": ["r²SCAN single point with band energies, 8 runs (12 atoms, 192 k-points): from 15 s (bands at 88 k-points) to 65 s (bands at 951 k-points) on 16 vCPUs (Intel Xeon), summing to 4.5 min.", "BoltzTraP2, band interpolation and Boltzmann transport, 4 runs (12 atoms, 5 bands): from 2 s (88 irreducible k-points) to 16 s (1,902 irreducible k-points) on 4 vCPUs (AMD EPYC), summing to 25 s.", "Together these used 74 vCPU-minutes."]}}